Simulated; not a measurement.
{"formula": "La2N2Te", "space_group": "C2/c", "property": "vacancy", "of": {"defect": "La vacancy", "charge": 0}, "method": {"name": "r²SCAN supercell, relaxed in a fixed cell", "program": "dft", "known_error": "In 25 pure metals the vacancy's energy was 0.3 eV from the measured one on average and up to 1.1 eV off, and five vacancies other than O's in compounds with a gap were 0.2 to 1.1 eV too low; no alloy or metallic compound was checked, and of magnetic compounds only two oxides, whose O vacancies were 0.3 and 0.9 eV too high."}, "notes": ["It is in a supercell of 60 atoms that repeats every 11.3 Å.", "In the compound the chemical potential of La is at most its element's, and wherever it is lower, the vacancy costs less by as much.", "Only the neutral defect was calculated, though in a crystal with a gap a charged one may cost less.", "The values leave out spin–orbit coupling."], "caution": "Some of these results are doubtful; see the notes after them.", "values": {"formation_energy_with_its_atom_put_in_its_element_eV": 4.48, "the_same_with_no_atom_moved_eV": 6.1, "element_as": "double hcp La (space group P6_3/mmc)", "change_of_net_moment_muB": 1.0}, "structure": {"cell": {"a": 14.882, "b": 4.364, "c": 6.896, "beta": 100.18}, "sites": [["La", "8f", 0.1545, 0.2212, 0.1512], ["N", "8f", 0.2258, 0.3705, 0.5306], ["Te", "4e", 0, 0.7254, 0.25]], "relaxed_in": "r²SCAN", "starting_structure": "a calculated one from the Alexandria database"}, "ground_state": {"method": "r²SCAN", "program": "dft", "energy_above_hull_meV_per_atom": 32, "magnetic_order": "none"}, "notes_on_the_results": {"notes": ["In the unrelaxed cell, electrons or holes crowd the bands, for which our own rough estimate has taken 0.17 eV off. Without such corrections, relaxing gains 1.79 eV.", "Relaxing moves the nearest atoms: 3 N by 0.14 to 0.94 Å outwards. The distances that shorten by 0.4 Å or more, to under 3.6 Å, are 2 La–N from 2.81 to 2.34 Å and 1 La–N from 3.68 to 2.59 Å. One further N atom moves by 0.7 Å.", "The crystal's gap in r²SCAN is 0.87 eV, and the vacancy leaves 3.0 empty states in it, about 0.3 eV above the valence band.", "Many real oxides, nitrides and halides trap a hole on one or two anions beside a cation's vacancy, and a functional without exact exchange tends to spread it. So such a vacancy's empty levels may lie much deeper in the gap, and nothing here shows that it is a shallow acceptor.", "A learned potential (PET-OMat) gave DFT its first guess, and found no other low minimum by pushing the atoms around this vacancy. Four further starting structures for DFT had a new bond between two of the vacancy's anions. One of those gave the lowest form, though those anions moved apart again. Also relaxed: the same site from its first guess, 0.05 eV higher (its largest move is N's 1.18 Å and its shortest new contact is La–N at 2.34 Å); the same site from a starting structure with bonded anions, 3.23 eV higher (its largest move is N's 1.38 Å and its shortest new contact is N–N at 1.44 Å).", "The remaining notes are on the crystal's structure and ground state.", "Without spin–orbit coupling, a narrow gap in r²SCAN of a compound of Sb, Te, Hg or Tl can be too wide as well as too narrow."]}, "run_times": {"this_property": ["The learned potential PET-OMat, relaxations of a supercell with a vacancy (59 atoms, 1 defect position): 35 s on 16 vCPUs (Intel Xeon).", "r²SCAN relaxation in a fixed cell, 13 runs (9 k-points): from 82 s (60 atoms, 8 steps) to 9.4 min (59 atoms, spin-polarised, 30 steps) on 16 vCPUs (AMD EPYC), summing to 59 min.", "r²SCAN single point, 16 runs (59 atoms, spin-polarised): from 75 s (9 k-points) to 4.7 min (32 k-points) on 16 vCPUs, summing to 38 min.", "r²SCAN single point (10 atoms, 54 k-points): 21 s on 4 vCPUs (AMD EPYC).", "Together these used 26 vCPU-hours.", "Its runs, timed or not, include those on the perfect crystal, but not any shared ones behind its element's energy."]}}